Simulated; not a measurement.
{"formula": "Sc3Rh4Sb", "space_group": "R-3m", "property": "electric field gradients and quadrupole couplings", "method": {"name": "r²SCAN", "program": "dft", "known_error": "In our tests on 74 crystals, 83 quadrupole couplings of various elements lay typically 10% from the measured ones, and within 25% four times in five, though small ones can be far off."}, "notes": ["The gradients are for atoms at rest. Vzz is the tensor's principal value of largest size. A coupling is the size of eQVzz/h, for the isotope's tabulated quadrupole moment Q (Stone, IAEA, INDC(NDS)-0833, 2021). A site's number counts its element's sites in the structure's order.", "Spin–orbit coupling is left out, which can move the gradients at and beside Sb. In our tests it moved some heavy elements' by next to nothing, and Bi's in Bi₂Se₃ by over half."], "structure": {"cell": {"a": 4.524, "c": 22.418}, "sites": [["Sc", "3a", 0, 0, 0], ["Sc", "6c", 0, 0, 0.2485], ["Rh", "6c", 0, 0, 0.1209], ["Rh", "6c", 0, 0, 0.3744], ["Sb", "3b", 0, 0, 0.5]], "relaxed_in": "r²SCAN", "starting_structure": "a calculated one from the Alexandria database"}, "values": {"sites": {"Sc1": {"Vzz_1e21_V_per_m2": -0.74, "asymmetry": 0.0, "isotope": "45Sc", "quadrupole_coupling_size_MHz": 3.95, "highest_NQR_line_MHz": 0.847}, "Sc2": {"Vzz_1e21_V_per_m2": 0.85, "asymmetry": 0.0, "isotope": "45Sc", "quadrupole_coupling_size_MHz": 4.54, "highest_NQR_line_MHz": 0.973}, "Rh1": {"Vzz_1e21_V_per_m2": 3.56, "asymmetry": 0.0}, "Rh2": {"Vzz_1e21_V_per_m2": -3.01, "asymmetry": 0.0}, "Sb": {"Vzz_1e21_V_per_m2": -3.36, "asymmetry": 0.0, "Vzz_axis": "along c (towards a neighbouring Rh)", "isotope": "121Sb", "quadrupole_coupling_size_MHz": 44.1, "highest_NQR_line_MHz": 13.2}}}, "ground_state": {"method": "r²SCAN", "program": "dft", "energy_above_hull_meV_per_atom": 43, "magnetic_order": "none"}, "notes_on_the_results": {"notes": ["By Löwdin's projections, Sb's p orbital along the axis of Vzz holds 1.22 electrons, and the two across it 1.19 each on average. These counts move charge from anions to cations, so they compare only between sites with like neighbours, and to about 0.03 electron. In our tests an imbalance of under 0.2 electron followed the gradient poorly.", "At Sc1, Sc2, Rh1 and Rh2, a coarser mesh of k-points may change the gradient by up to a quarter, or by 0.04 × 10²¹ V/m² where it is small."]}, "run_times": {"this_property": ["r²SCAN single point with electric field gradients (8 atoms, 2,916 k-points): 17 s on 16 vCPUs (AMD EPYC).", "r²SCAN single point with electric field gradients (8 atoms, 1,372 k-points): 22 s on 4 vCPUs (AMD EPYC).", "r²SCAN single point (8 atoms, 864 k-points): 23 s on 4 vCPUs (AMD EPYC).", "Together these used 7.5 vCPU-minutes."]}}